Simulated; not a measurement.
{"formula": "LiAg2AlF6", "space_group": "Fm-3m", "property": "effective masses", "method": {"name": "r²SCAN without spin–orbit coupling or phonons, as the bare bands' conductivity masses, averaged over each edge's carriers at 300 K", "program": "The DFT code and BoltzTraP2 26.3.1", "known_error": "We have no test on bands as narrow as its holes', whose masses depend strongly on the functional, and whose real carriers often hop as small polarons, while in our tests the electrons' masses of 12 semiconductors were 8% off HSE06's."}, "notes": ["The distance to the next band is the least at one k-point, among the states within 0.1 eV of the edge.", "Spin–orbit coupling splits a degenerate valence top, and in our tests on nine cubic crystals made the holes' density-of-states mass 1.8 times lighter.", "The remaining notes are on the crystal's structure and ground state.", "r²SCAN puts Cu's and Ag's filled d levels too high, so such a compound's gap is typically 1 to 2 eV too narrow, and can close."], "structure": {"cell": {"a": 7.623}, "sites": [["Li", "4a", 0, 0, 0], ["Ag", "8c", 0.25, 0.25, 0.25], ["Al", "4b", 0.5, 0.5, 0.5], ["F", "24e", 0.2627, 0, 0]], "relaxed_in": "r²SCAN", "starting_structure": "a calculated one from the Open Quantum Materials Database"}, "values": {"electron_mass_mₑ": 0.49, "electron_density_of_states_mass_mₑ": 0.48, "effective_density_of_conduction_states_at_300_K_per_cm3": 8.4e+18, "conduction_bottom_at": "Γ", "distance_to_the_next_conduction_band_eV": 3.09, "hole_mass_mₑ": 4.2, "hole_density_of_states_mass_mₑ": 27, "effective_density_of_valence_states_at_300_K_per_cm3": 3.5e+21, "valence_top_at": "X", "distance_to_the_next_valence_band_eV": 0.0}, "ground_state": {"method": "r²SCAN", "program": "dft", "energy_above_hull_meV_per_atom": 0, "magnetic_order": "none"}, "notes_on_the_results": {"notes": ["Two bands meet at the valence top, to within 5 meV."]}, "run_times": {"this_property": ["r²SCAN single point with band energies, 4 runs (10 atoms, 5×5×5 k-mesh): from 4 s (bands at 1 k-point) to 8 s (bands at 148 k-points) on 4 vCPUs (AMD EPYC), summing to 24 s.", "r²SCAN single point with band energies, 2 runs (10 atoms, 5×5×5 k-mesh, bands at 320 k-points): 6 to 8 s each on 16 vCPUs (AMD EPYC).", "BoltzTraP2, band interpolation and Boltzmann transport (10 atoms, 11 bands, 270 irreducible k-points): 8 s on 4 vCPUs (AMD EPYC).", "Together these used 5.9 vCPU-minutes."]}}